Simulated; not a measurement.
{"reaction": "[RuF(OH)₃(H₂O)₂] + H⁺ + e⁻ ⇌ [RuF(OH)₂(H₂O)₃]", "what": "Reduction of Ru(IV) with 1 × fluoride, at a net charge of 0, to Ru(III), with a proton for each electron", "ligand": {"name": "fluoride", "as_a_neutral_molecule": "HF", "SMILES_without_its_movable_protons,_and_with_its_donors_numbered": "[F-:1]"}, "about": "An equilibrium in water at 25 °C and infinite dilution, of the sort that decides what wet etches, cleans and polishes dissolve and keep in solution. A complex here has one central atom, and is given in its lowest form found, with whatever number of bound waters that has. Ions and ligands are crossed to fill series, so many of these species would really precipitate, polymerise or react further, or form too slowly to be seen, and none of that is considered.", "series": ["Reduction of M(IV) with 1 × fluoride, at a net charge of 0, to M(III), with a proton for each electron", "Reduction of Ru(IV) with 1 × L, at a net charge of 0, to Ru(III), with a proton for each electron", "Reduction of Ru(IV) with n × fluoride, at a net charge of 0, to Ru(III), with a proton for each electron", "Reduction of Ru(IV) with 1 × fluoride, at a net charge of q, to Ru(III), with a proton for each electron"], "method": {"solvent": "There are two models of the water, both inside a continuum. The fuller one gives each solute 12 explicit outer waters, beyond any that are bound to its centre. The other has no outer waters. The continuum has no hydrogen bonds, and hydrates small or highly charged ions too weakly, so without outer waters a reaction that neutralises charge is often too favourable by many powers of ten.", "structures": "The learned potential OrbMol-v2, with a cheap continuum and corrections from DFT, searched the number of bound waters, the donors, the protons' places, the shape and the conformation. The lowest forms were then relaxed in B3LYP-D4 by PySCF, in C-PCM water with SMD's radii, with def2-SVP on H to F, def2-TZVP on heavier atoms (less the main groups' f functions), and diffuse functions on N, chalcogens and halogens. They were ranked by their free energy in ωB97M-V, the main method, less 8 kJ/mol for each bound water, which is our estimate of its gain from outer waters. The lowest was given outer waters, as were any close second and any likely form with one or two more bound waters, which may last only among outer ones. The lowest of those was then taken, by that method and the potential's vibrations, or by DFT's own where those were in doubt. It's used in every method. The model with no outer waters uses the form from which that cluster was begun, which needn't be its own lowest. Except under its clusters, a species is described below as it is with no outer waters.", "outer_waters": "The learned potential searched about 250 arrangements of the outer waters on that form, and B3LYP-D4 relaxed the whole of the likeliest cluster in which the solute keeps its protons and ligands. Its vibrations are from one-sided differences of DFT's forces, less the potential's estimate of their anharmonic error. A solute X has the chemical potential of X(H₂O)₁₂, less that of (H₂O)₁₂ at a twelfth of the liquid's concentration. One minimum so stands for the liquid's many arrangements. Bound waters may come off as it relaxes, which leaves more than 12 outer ones, and those further ones are subtracted at water's own chemical potential. The solute's conformation isn't searched again among the waters, so it may keep an inner hydrogen bond that they would really open. A free ligand, or an ion with only water's ligands, usually has the mean of two or three independent searches. Any CCSD(T) value with outer waters is ωB97M-V's, plus what CCSD(T) changes in the reaction without them, in which each proton is for this counted as H₃O⁺ less H₂O. There is none if a species has another form among the waters.", "free_energies": "All methods share the terms for nuclear motion: a rigid rotor with B3LYP-D4's unscaled harmonic vibrations, from differences of its forces, with Grimme's free-rotor entropy for modes under about 100 cm⁻¹. Small imaginary wavenumbers, which waters' nearly free turns often give, count as real. The terms include the spin's multiplicity and the symmetry number, which for a complex and its clusters is that of its donors on the nearest ideal polyhedron, halved if it's chiral and its ligand isn't. A linear complex has the whole molecule's, if that is larger. Other forms, conformers and orbital degeneracy aren't counted. Solutes are at 1 mol/L, and water is the pure liquid.", "energies": "Final energies are single points by PySCF, in the def2-TZVPD basis with density fitting, in SMD's continuum of water at 25 °C, with SMD18's radii for Br and I and at least 2 Å for each metal. Elements past Kr have def2's scalar-relativistic core potentials, and there is no other relativity, no spin–orbit coupling and no counterpoise correction. The second continuum is C-PCM, with 1.2 times the van der Waals radii (1.32 Å for H, and at least 2.4 Å for metals) and no surface tensions. The values in a vacuum are on the same structures. There most ions with two or more negative charges don't bind their last electrons, which only the basis holds in. Open shells are unrestricted. Several fillings of the centre's open shell were tried where its levels lie close.", "water": "With outer waters, a water molecule's chemical potential is the step from (H₂O)₁₂ to (H₂O)₁₃, by the means of about 16 searches of each. Without them, it's that of one molecule in the continuum, at 55.34 mol/L.", "electrons": "The electron is at the standard hydrogen electrode, with H₂ gas at 1 bar calculated in the same method.", "properties": "Charges, spins and Wiberg's bond orders are of ωB97M-V's orbitals in SMD, in intrinsic atomic orbitals that are built on the free atoms' Hartree–Fock orbitals. The frontier levels are that calculation's too, where the lowest empty one is often a diffuse state, and the dipole is about the centre of mass.", "tests": "Of 464 species that were searched again with twice the starts, 13 came out over 14 kJ/mol lower with outer waters, which is 2.5 powers of ten in a constant, and 13 as much higher. The largest fall was 25 kJ/mol. Of 925 searches of outer waters on ions that had several, 1 ended over 25 kJ/mol above their middle one, or the lower of two. Such a stray is left out, but wouldn't be noticed in a complex with a ligand, which nearly always has only one. In 189 reactions with no outer waters, ωB97M-V/def2-QZVPPD was 2.9 kJ/mol from the main method on average (4.2% of their free energies' mean size). In 189 reactions with no outer waters, ωB97M-V by Psi4 was 0.9 kJ/mol from the main method on average (1.3% of their free energies' mean size).", "runs": "The runs below include those on rival forms, whose warnings needn't apply to the forms that are used."}, "results": [{"model": "with 12 outer waters", "equation": "[RuF(OH)₃(H₂O)₂] + H⁺ + e⁻ ⇌ [RuF(OH)₂(H₂O)₃]", "known_error": "Against 76 potentials that were measured, or follow from measured constants, ωB97M-V's values with 12 outer waters were 0.20 V off on average (34% of their mean size), with a mean error of +0.12. The other methods' average misses were: PBE0-D3(BJ) 0.19, r²SCAN-D4 0.31, CCSD(T) 0.08 (on 12). Between like-charged cases that differ only in the ion or the ligand, the 104 changes were off by 35% of their measured mean size, and 96% of the 83 of 0.2 V or more had the right sign. Within one oxidation state, the 46 changes were off by 14% of their measured mean size, and 100% of the 35 of 0.2 V or more had the right sign. The check of ωB97M-V, whose marks were 0.3 V, 50% and 85%, was passed. For the 4 with this case's charges, the mean error was +0.08. Too few have this ion or this ligand to give an error for those.", "scatter": "Independent searches of one solute's outer waters scatter by about 6 kJ/mol, which here is a standard deviation of about 0.08 in the value.", "standard potential against the hydrogen electrode, in V": {"ωB97M-V": 1.05, "PBE0-D3(BJ)": 0.74, "r²SCAN-D4": 0.3}, "agreement": "The 3 methods agree in sign, and span 0.75, or 71% of ωB97M-V's value. They share the structures and the model of the water, whose errors aren't in that spread."}, {"model": "with no outer waters", "equation": "[RuF(OH)₃(H₂O)₂] + H⁺ + e⁻ ⇌ [RuF(OH)₂(H₂O)₃]", "known_error": "Against 76 potentials that were measured, or follow from measured constants, ωB97M-V's values with no outer waters were 0.47 V off on average (83% of their mean size), with a mean error of +0.43. The other methods' average misses were: PBE0-D3(BJ) 0.36, r²SCAN-D4 0.27, LC-ωPBE-D3(BJ) 0.44, CCSD(T) 0.29 (on 12). Between like-charged cases that differ only in the ion or the ligand, the 104 changes were off by 29% of their measured mean size, and 99% of the 83 of 0.2 V or more had the right sign. Within one oxidation state, the 46 changes were off by 18% of their measured mean size, and 100% of the 35 of 0.2 V or more had the right sign. The check of ωB97M-V, whose marks were 0.3 V, 50% and 85%, was missed. For the 4 with this case's charges, the mean error was +0.25. Too few have this ion or this ligand to give an error for those.", "standard potential against the hydrogen electrode, in V": {"ωB97M-V": 0.75, "PBE0-D3(BJ)": 0.42, "r²SCAN-D4": -0.02, "LC-ωPBE-D3(BJ)": 0.63}, "agreement": "The 4 methods differ in sign, and span 0.77, or 103% of ωB97M-V's value. They share the structures and the model of the water, whose errors aren't in that spread.", "in_another_continuum": {"ωB97M-V in C-PCM": 0.7}}], "change_per_unit_of_pH_V": -0.059, "free_energy's_parts_kJ_per_mol, with H₂ as the reductant": {"ωB97M-V energy in a vacuum": -82.0, "ωB97M-V SMD solvation": -21.4, "B3LYP-D4 nuclear motion, with spin and symmetry": 31.4, "total with no outer waters": -72.0, "ωB97M-V change to the model with outer waters": -28.8, "total with 12 outer waters": -100.8}, "second_search": {"about": "The species were searched again, with twice the starts and other random numbers, and their outer waters once more. The record's other values are the first search's.", "equation": "[RuF(OH)₃(H₂O)₂] + H⁺ + e⁻ ⇌ [RuF(OH)₂(H₂O)₃]", "ωB97M-V's standard potential against the hydrogen electrode, in V": {"with 12 outer waters": 1.01, "with no outer waters": 0.78}, "ωB97M-V_free_energy_above_the_first_search's_form_with_no_outer_waters_kJ_per_mol": {"[RuF(OH)₃(H₂O)₂]": 0.7, "[RuF(OH)₂(H₂O)₃]": -2.7}}, "species": [{"species": "[RuF(OH)₃(H₂O)₂]", "spin": "triplet", "spins_tried": ["triplet", "singlet"], "ωB97M-V_⟨S²⟩": 2.009, "coordination_number": 6, "shape": "octahedral", "opposite_each_other": ["F and OH", "H₂O and OH", "H₂O and OH"], "bonds_to_the_centre": [{"donor": "F", "B3LYP-D4_lengths_Å": [1.954], "ωB97M-V_bond_orders": [0.46]}, {"donor": "OH", "B3LYP-D4_lengths_Å": [1.916, 1.921, 1.925], "ωB97M-V_bond_orders": [0.71, 0.74, 0.72]}, {"donor": "H₂O", "B3LYP-D4_lengths_Å": [2.143, 2.169], "ωB97M-V_bond_orders": [0.25, 0.24]}], "ωB97M-V_charges_e": {"Ru": 1.7, "F": -0.66, "H₂O, on average": 0.17, "OH, on average": -0.46}, "ωB97M-V_spin_on_the_centre": 1.63, "most_positive_proton": {"on": "O", "ωB97M-V_charge_e": 0.444, "B3LYP-D4_bond_length_Å": 0.973}, "ωB97M-V_levels_eV": {"highest filled": -9.724, "lowest empty": -0.891}, "ωB97M-V_dipole_D": 10.07, "ωB97M-V_SMD_solvation_energy_kJ_per_mol": -178.9, "B3LYP-D4_zero_point_energy_kJ_per_mol": 243.9, "symmetry_number": 1, "searched": {"relaxations by the learned potential": 264, "constitutions ranked by DFT": 11, "forms that DFT began to relax": 15}, "other_forms": [{"form": "[RuF(OH)₃(H₂O)]", "spin": "singlet", "shape": "trigonal bipyramidal", "donors": {"F": 1, "OH": 3, "H₂O": 1}, "free_energy_above_it_with_no_outer_waters_kJ_per_mol": {"ωB97M-V": 2.2, "PBE0-D3(BJ)": 7.0, "r²SCAN-D4": 20.8, "LC-ωPBE-D3(BJ)": 12.6}}, {"form": "[RuF(OH)₃(H₂O)₂]", "spin": "singlet", "shape": "octahedral", "donors": {"F": 1, "OH": 3, "H₂O": 2}, "free_energy_above_it_with_no_outer_waters_kJ_per_mol": {"ωB97M-V": 30.3, "PBE0-D3(BJ)": 42.0, "r²SCAN-D4": 44.2, "LC-ωPBE-D3(BJ)": 47.2}}], "B3LYP-D4_harmonic_wavenumbers_cm⁻¹": "17i 89 128 154 178 195 199 213 230 241 250 279 350 355 363 394 478 511 562 565 593 630 715 749 827 972 1072 1586 1599 3723 3726 3733 3748 3758 3796 3800", "B3LYP-D4_atoms_Å": "Ru 0.000 0.000 0.000; F -0.577 -0.839 -1.667; O 1.759 0.550 -1.144; O -1.564 -0.616 0.939; O 0.872 0.719 1.548; O -0.937 1.633 -0.382; O 0.937 -1.869 0.467; H 0.551 -2.328 1.234; H -2.263 0.055 0.861; H 1.672 1.383 -1.640; H -0.359 2.278 -0.822; H 0.425 1.512 1.889; H 1.896 -1.834 0.628; H 2.552 0.659 -0.591", "its_clusters_with_outer_waters": [{"hydrogen_bonds_given_to_the_outer_waters": 5, "hydrogen_bonds_taken_from_them": 5, "ωB97M-V_charge_on_them_e": 0.08, "B3LYP-D4_bonds_to_the_centre_Å": {"F": [1.968], "OH": [1.917, 1.941, 1.945], "H₂O": [2.101, 2.11]}, "ωB97M-V_chemical_potential_less_that_with_no_outer_waters_kJ_per_mol": -28.6}], "the_first_cluster's_B3LYP-D4_atoms_Å": "Ru 0.000 0.000 0.000; F -0.567 -0.835 -1.689; O 1.883 0.247 -0.920; O -1.725 -0.357 0.824; O 0.717 0.762 1.606; O -0.627 1.739 -0.592; O 0.631 -1.905 0.622; H 0.161 -2.175 1.460; H -2.280 0.440 0.826; H 2.174 1.204 -0.964; H 0.106 2.278 -0.936; H 0.788 0.149 2.377; H 1.614 -1.896 0.790; H 2.561 -0.257 -0.397; O -0.150 1.555 5.284; H 0.402 2.160 5.802; H -0.409 2.068 4.482; O 5.183 -3.134 -0.034; H 5.950 -2.700 -0.440; H 5.557 -3.658 0.693; O 3.685 0.041 3.091; H 3.562 0.957 2.743; H 4.533 0.041 3.558; O 2.456 2.828 -0.850; H 2.726 2.831 0.102; H 3.224 3.154 -1.344; O -0.891 -2.107 2.808; H -0.250 -1.596 3.347; H -1.394 -1.426 2.305; O 1.607 4.359 3.272; H 1.773 4.360 4.227; H 0.750 3.876 3.161; O -0.585 2.777 2.857; H -0.139 2.051 2.351; H -1.336 3.039 2.275; O 3.231 -1.373 0.756; H 3.961 -1.990 0.508; H 3.493 -0.933 1.599; O 2.868 2.356 1.815; H 2.066 1.781 1.701; H 2.547 3.098 2.379; O 0.037 0.710 -3.853; H -0.183 0.153 -3.076; H 0.439 1.503 -3.467; O 1.105 -0.549 4.015; H 2.062 -0.386 3.870; H 0.762 0.210 4.545; O -2.445 3.126 0.846; H -1.800 2.659 0.251; H -2.563 4.006 0.457"}, {"species": "[RuF(OH)₂(H₂O)₃]", "spin": "doublet", "spins_tried": ["doublet"], "ωB97M-V_⟨S²⟩": 0.752, "coordination_number": 6, "shape": "octahedral", "opposite_each_other": ["F and OH", "H₂O and H₂O", "H₂O and OH"], "bonds_to_the_centre": [{"donor": "F", "B3LYP-D4_lengths_Å": [2.034], "ωB97M-V_bond_orders": [0.36]}, {"donor": "OH", "B3LYP-D4_lengths_Å": [1.955, 1.978], "ωB97M-V_bond_orders": [0.66, 0.6]}, {"donor": "H₂O", "B3LYP-D4_lengths_Å": [2.117, 2.118, 2.172], "ωB97M-V_bond_orders": [0.3, 0.3, 0.24]}], "ωB97M-V_charges_e": {"Ru": 1.36, "F": -0.75, "H₂O, on average": 0.17, "OH, on average": -0.57}, "ωB97M-V_spin_on_the_centre": 0.86, "most_positive_proton": {"on": "O", "ωB97M-V_charge_e": 0.437, "B3LYP-D4_bond_length_Å": 0.973}, "ωB97M-V_levels_eV": {"highest filled": -8.524, "lowest empty": 0.446}, "ωB97M-V_dipole_D": 5.38, "ωB97M-V_SMD_solvation_energy_kJ_per_mol": -200.3, "B3LYP-D4_zero_point_energy_kJ_per_mol": 273.7, "symmetry_number": 1, "searched": {"relaxations by the learned potential": 132, "constitutions ranked by DFT": 3, "forms that DFT began to relax": 7}, "B3LYP-D4_harmonic_wavenumbers_cm⁻¹": "56i 116 121 152 154 162 172 192 199 216 222 234 300 326 332 396 407 424 508 515 567 589 595 674 706 732 894 945 1587 1593 1597 3715 3718 3738 3755 3768 3784 3788 3809", "B3LYP-D4_atoms_Å": "Ru 0.000 0.000 0.000; F -0.656 -0.958 1.670; O 1.822 -1.151 0.270; O -1.655 1.034 -0.111; O 0.787 0.783 -1.637; O 0.811 1.523 1.229; O -0.752 -1.547 -1.233; H 2.626 -0.614 0.363; H 2.009 -1.774 -0.452; H -2.290 0.591 -0.696; H 1.246 1.613 -1.437; H 0.337 2.368 1.134; H 0.729 1.293 2.171; H -1.683 -1.770 -1.058; H -0.718 -1.312 -2.177", "its_clusters_with_outer_waters": [{"hydrogen_bonds_given_to_the_outer_waters": 8, "hydrogen_bonds_taken_from_them": 5, "ωB97M-V_charge_on_them_e": 0.07, "B3LYP-D4_bonds_to_the_centre_Å": {"F": [2.077], "OH": [1.974, 1.984], "H₂O": [2.103, 2.115, 2.126]}, "ωB97M-V_chemical_potential_less_that_with_no_outer_waters_kJ_per_mol": -57.5}], "the_first_cluster's_B3LYP-D4_atoms_Å": "Ru 0.000 0.000 0.000; F -0.227 -1.481 1.439; O 1.970 -0.711 -0.187; O -1.811 0.665 0.421; O 0.316 1.268 -1.493; O 0.798 1.325 1.442; O -0.762 -1.359 -1.447; H 2.647 -0.026 -0.440; H 2.133 -1.554 -0.692; H -2.499 0.169 -0.050; H 0.899 2.017 -1.262; H 0.492 2.266 1.358; H 0.549 1.013 2.348; H -1.666 -1.061 -1.750; H -0.216 -1.287 -2.257; O 2.261 -3.124 -1.260; H 1.951 -3.129 -2.199; H 1.532 -3.502 -0.707; O 2.059 3.464 -0.817; H 2.129 4.162 -1.483; H 1.392 3.774 -0.158; O 1.547 -2.865 -3.879; H 0.748 -3.347 -4.143; H 1.270 -1.920 -3.829; O -1.892 2.093 -2.695; H -1.023 1.810 -2.280; H -1.679 2.365 -3.599; O 3.694 1.239 -0.818; H 4.387 1.341 -0.148; H 3.164 2.069 -0.772; O 0.060 3.878 0.974; H -0.031 4.534 1.682; H -0.848 3.752 0.573; O 0.334 -3.901 0.523; H 0.076 -3.012 0.875; H -0.478 -4.263 0.136; O -0.003 -0.055 3.636; H -0.108 -0.746 2.936; H 0.720 -0.369 4.201; O -3.097 -0.312 -2.215; H -2.755 0.573 -2.503; H -3.523 -0.698 -2.994; O 0.805 -0.225 -3.617; H 0.174 0.078 -4.287; H 0.703 0.413 -2.851; O -2.293 3.210 -0.077; H -2.148 2.244 0.158; H -2.248 3.191 -1.052; O 4.760 -4.185 -0.827; H 4.700 -5.141 -0.971; H 3.846 -3.849 -0.993"}], "run_times": ["a search by a learned potential (OrbMol-v2, with a cheap continuum), with single points and forces by B3LYP-D4 in C-PCM water in PySCF, 3 runs (14 to 15 atoms): 139 to 170 s each on 8 vCPUs (AMD EPYC, Intel Xeon).", "relaxation of the likeliest forms by B3LYP-D4 in C-PCM water, in PySCF, 7 runs (14 to 18 atoms): 172 to 898 s each on 8 vCPUs (AMD EPYC, Intel Xeon).", "a search by a learned potential (OrbMol-v2, with a cheap continuum), with single points by B3LYP-D4 in C-PCM water in PySCF (3 atoms): 18 s on 8 vCPUs (AMD EPYC).", "relaxation of the likeliest forms by B3LYP-D4 in C-PCM water, in PySCF (3 atoms): 17 s on 4 vCPUs (AMD EPYC).", "vibrations by B3LYP-D4 in C-PCM water, in PySCF, 4 runs (2 to 11 atoms): 5 to 277 s each on 4 vCPUs (AMD EPYC, Intel Xeon).", "def2-TZVPD single points in PySCF, in four functionals in SMD water, and in ωB97M-V also in C-PCM and a vacuum, 25 runs (2 to 15 atoms): 5 to 450 s each on 4 vCPUs (AMD EPYC, Intel Xeon).", "vibrations by B3LYP-D4 in C-PCM water, in PySCF, 7 runs (14 to 15 atoms): 136 to 269 s each on 16 vCPUs (AMD EPYC, Intel Xeon).", "a search of outer waters by a learned potential (OrbMol-v2, with a cheap continuum), 4 runs (50 to 51 atoms): 845 to 980 s each on 32 vCPUs (AMD EPYC).", "relaxation with outer waters by B3LYP-D4 in C-PCM water, in PySCF, 4 runs (50 to 51 atoms): 832 to 1,958 s each on 16 vCPUs (AMD EPYC, Intel Xeon).", "vibrations with outer waters by B3LYP-D4 in C-PCM water, in PySCF, 12 runs (50 to 51 atoms): 1,166 to 2,789 s each on 32 vCPUs (AMD EPYC, Intel Xeon).", "def2-TZVPD single points in PySCF, in three functionals in SMD water, 4 runs (50 to 51 atoms): 1,342 to 1,759 s each on 16 vCPUs (AMD EPYC).", "a search by a learned potential (OrbMol-v2, with a cheap continuum), with single points and forces by B3LYP-D4 in C-PCM water in PySCF, 3 runs (14 to 18 atoms): 139 to 178 s each on 16 vCPUs (AMD EPYC).", "relaxation by B3LYP-D4 in C-PCM water, in PySCF (2 atoms): 17 s on 4 vCPUs (AMD EPYC)."]}